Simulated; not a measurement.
{"formula": "Ag3TaS4", "space_group": "P-43m", "property": "point defect", "of": {"defect": "Ni on Ta's site"}, "method": {"name": "HSE06 supercell at one k-point, with the atoms held where r²SCAN+rVV10 left them after a search in PBEsol, and corrected for its size", "program": "VASP 6.6.1, with our DFT code for the band gap and the permittivities, and pydefect 0.10.1 for the correction", "known_error": "Twelve levels of V to Ni in five semiconductors, none an oxide or halide, lay 0.2 eV too near the valence band on average and up to 0.75."}, "notes": ["Charges from +1 to −4 were calculated, in a supercell of 48 atoms whose images lie 10.4 Å apart. There, at one mean-value k-point, away from Γ, VASP relaxed 32 defect structures with PBEsol, and then, with r²SCAN+rVV10, the best at each charge that the defect held. A relaxation stops, often at its first step in the second functional, once it is predicted to gain under 4 meV more in the first or 8 meV in the second, and that gain is counted. One that runs out of steps may have up to 50 meV left. The size correction (after Kumagai and Oba) uses a static permittivity of 4.9.", "Only the nearest neighbours are listed, so longer bonds may be left out.", "The remaining notes are on the crystal's structure and ground state.", "r²SCAN+rVV10 puts Cu's and Ag's filled d levels too high, so such a compound's gap is typically 0.6 to 1.1 eV too narrow, and can close."], "caution": "Some of these results are doubtful; see the notes after them.", "structure": {"cell": {"a": 6.015}, "sites": [["Ag", "3c", 0, 0.5, 0.5], ["Ta", "1b", 0.5, 0.5, 0.5], ["S", "4e", 0.2762, 0.2762, 0.2762]], "relaxed_in": "r²SCAN+rVV10", "starting_structure": "a calculated one, made by putting other elements into a structure from the Materials Project or the Crystallography Open Database and relaxing it with the learned potential PET-OMat"}, "values": {"host_band_gap_eV": 2.78, "stable_charges": [0, -1, -2, -3], "transition_levels": [{"charges": "0/-1", "above_valence_band_eV": 0.7, "below_conduction_band_eV": 2.08}, {"charges": "-1/-2", "above_valence_band_eV": 2.03, "below_conduction_band_eV": 0.75}, {"charges": "-2/-3", "above_valence_band_eV": 2.56, "below_conduction_band_eV": 0.22}]}, "ground_state": {"method": "r²SCAN+rVV10", "program": "our DFT code", "energy_above_hull_meV_per_atom": 34, "magnetic_order": "none"}, "notes_on_the_results": {"notes": ["VASP then ran HSE06 on six of the defect's structures and on the perfect cell, with the atoms held. Those are the states that were stable in r²SCAN or might become so, with any other spin that lay lowest in PBEsol but that neither of the two could hold, and the hybrid hasn't tested any other charge. The valence-band top is the perfect cell's highest level, moved by r²SCAN's step from its k-point to the true top, and the gap of 2.8 eV is HSE06's by our DFT code. These values leave out spin–orbit coupling, which narrows the ground state's gap by 0.05 eV.", "As the Fermi level rises through the gap, the defect's charge goes from 0 to −1, then −2, then −3. (0/−1) lies 0.70 eV above the valence-band top and 2.08 eV below the conduction-band bottom. (−1/−2) lies 2.03 eV above the valence-band top and 0.75 eV below the conduction-band bottom. (−2/−3) lies 2.56 eV above the valence-band top and 0.22 eV below the conduction-band bottom. No positive state was found to be stable in the gap (though the crossing (+1/0) lies only 0.35 eV inside the valence band).", "Counting from the valence-band top, the study from r²SCAN+rVV10's energies, in the same gap, has (+1/0) at 0.15 eV; (0/−1) at 1.03 eV; (−1/−2) at 1.94 eV; (−2/−3) at 2.75 eV.", "At a charge of −3, with two unpaired electrons and 74% of the atoms' spin on one Ni, it has 3 S at 2.28 Å and 3 Ag at 2.63 Å, where Ta had 4 S at 2.33 Å (of which 1 S is now 4.24 Å away), and lies 0.7 Å off the site, and one S atom has moved 1.2 Å away from the defect's site. At a charge of −2, with three unpaired electrons and 58% of the atoms' spin on one Ni, it has 3 S at 2.23 Å, where Ta had 4 S at 2.33 Å (of which 1 S is now 3.98 Å away), and lies 0.5 Å off the site, and one S atom has moved 1.1 Å away from the defect's site. At a charge of −1, with two unpaired electrons and 69% of the atoms' spin on one Ni, it has 4 S at 2.25 to 2.28 Å, where Ta had 4 S at 2.33 Å. At a charge of 0, with one unpaired electron and 79% of the atoms' spin on one Ni, it has 4 S at 2.22 Å, where Ta had 4 S at 2.33 Å.", "In HSE06 some of the charge is in a band at a charge of −4, so that state is left out.", "Where Ni has a partly filled d or f shell, its levels are less sure, since its structures and spins come from semilocal functionals, and a hybrid too can misplace such a shell. That near the conduction-band bottom, and at so high a charge, (−2/−3) may not lie in the gap at all, given the error of the correction for the cell's size.", "In r²SCAN another spin lay about as low at a charge of 0 and −2. The hybrid may not have been run with that spin, so such a charge may be more stable than it seems here.", "HSE06 often makes so wide a gap too narrow, by a few tenths of an eV or, in the widest, by over 2 eV, so levels may lie further from one edge or both than is given, and one just inside the true gap may be missed."]}, "run_times": {"this_property": ["Our DFT code, r²SCAN single point, 2 runs (8 atoms): 7 s (54 k-points) and 8 s (256 k-points) on 4 vCPUs (AMD EPYC).", "Our DFT code, r²SCAN single point with band energies, 3 runs (8 atoms, 54 k-points): from 7 s (bands at 6 k-points) to 11 s (bands at 4 k-points) on 4 vCPUs, summing to 26 s.", "Our DFT code, HSE06 single point with band energies (8 atoms, 54 k-points, bands at 2 k-points): 42 s on 16 vCPUs (AMD EPYC).", "Our DFT code, r²SCAN single point with band energies (8 atoms, 5×5×5 k-mesh, bands at 4 k-points): 6 s on 4 vCPUs (AMD EPYC).", "Our DFT code, r²SCAN DFPT Γ-point phonons, permittivity and Born charges with their ground state (8 atoms, 5×5×5 k-mesh, further k-points of its own for the field's response): 24 s on 16 vCPUs (AMD EPYC).", "pydefect, finite-size charge corrections, 43 runs: 2 to 3 s each on 4 vCPUs, summing to 98 s.", "Its runs, timed or not, include those on the perfect crystal, and the semilocal search for the defect's structures."]}}